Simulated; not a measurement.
{"film": "amorphous InGaZnO₄ of low density (4.75 g/cm³)", "defect": "one added H", "method": "Plane-wave PAW DFT in VASP 6.6.1, with the potentials In_d, Ga_d_GW, Zn, O and H, at 450 eV, in a periodic amorphous cell of about 72 metal atoms, made self-consistent at the one k-point (¼, ¼, ¼). Each run begins with a rough one in PBEsol, which in a charged cell gives a BRMIX warning, as it starts from neutral atoms. Every run is a single point at a structure that r²SCAN relaxed in our DFT code, in a cell that a learned potential had quenched. A defect's structure is a minimum from a search about one site. It needn't be the lowest there, nor its charge the stable one. The cell has one defect for about 100 O, and a uniform background cancels any charge. Its O are matched to the perfect film's by the least movement, which also names any vacant site, and a distance from the defect is from the nearest of that site and its H. r²SCAN and LAK are meta-GGAs, and HSE06 is a screened hybrid. A quadrupole coupling, as NMR sees it, is C_Q = eQV_zz/h, where V_zz is the largest principal value in size of the electric field gradient at the nucleus, with the atoms at rest and no spin. η is that tensor's asymmetry, from 0 to 1, and near 1 the sign of C_Q means little. Q is 2.85783 for ²H, −25.58 for ¹⁷O, 772 for ¹¹⁵In, 107 for ⁷¹Ga and 122 for ⁶⁷Zn, in mb (Pyykkö, Mol. Phys. 116, 1328, 2018), the last good to 8%. The cores are frozen, so their polarisation is left out. The atoms described are any H, any hydroxyl's O, the nearest metal to any H on metal and, where electrons are trapped, the nearby metal or pair of metals whose spheres gain most s electrons in r²SCAN. Beside an H, those must also match the metals that hold the electrons in our DFT code. If that leaves no O or no metal, the most changed one is added, which is that within 4 Å whose 1s level the defect moves most, up or down. In, Ga and Zn count as bonded to O within 2.65, 2.35 and 2.5 Å, and to H within 2.45, 2.2 and 2.25, and H to O within 1.3.", "film's_making": "The film is modelled by 8 cubic, periodic and stoichiometric cells of 168 atoms, with no surface and no hydrogen of their own. A learned potential cooled each from a melt, at 10 K/ps from 1,900 to 700 K, in a swollen box that it then released, which left it less dense, with wider voids. r²SCAN relaxed the cells to zero pressure, though a cube keeps a shear stress of about 1 GPa, and aged them: it put a vacancy (neutral, and +2) or a proton at each O, or a hydride beside each metal atom, relaxed, undid that and relaxed again, and kept any form that was over 0.04 eV lower with no O–O or metal–metal bond. A wider search can still find lower ones. A sputtered or ALD film isn't made so, and its structure may differ.", "known_errors": "Against PySCF's r²SCAN with all electrons in 11 small molecules, the gradients at In, Ga and Zn were on average 10 to 12% too small with the usual potentials, and 2 to 4% with semicore ones, which free the next s and p shells. With either they were about 4% too small at O, and 3% too large at H. In four cells of amorphous InGaZnO₄, semicore potentials raised In's by 10%, Ga's by 9% and Zn's by 4%. No value here is corrected for that. In five defects' cells with the usual potentials, a cutoff of 600 eV or four k-points moved an element's in r²SCAN by under 1% on average. No larger cell was tried, and no second code has repeated a film.", "lab_check": "Against seven measured couplings of Zn, Ga and O in crystalline oxides and hydroxides, r²SCAN's median miss was 20%, which misses our bar of 15%, LAK's 20% and HSE06's 18%. r²SCAN's were 20 to 26% too small at three Ga, 43% at the one Zn, and up to 17% too large at three O. With semicore potentials, which we tried afterwards, its median miss was 18%. We found none at In or H, or in a film.", "series": "Quadrupole couplings: added H atoms in amorphous InGaZnO₄ of low density (4.75 g/cm³)", "cell": {"name": "cell 6, site 102", "atoms_with_no_defect": "In24 Ga24 Zn24 O96", "side_Å": 13.84, "film's_density_g/cm³": 4.75}, "charge": "+1", "hydrogen_is": "a hydroxyl", "atoms_within_4_Å_of_the_defect_or_described_below,_by_their_numbers_in_this_cell,_xyz_in_Å": "H 168: 0.00 0.00 0.00; O 142: 0.73 0.39 -0.50; In 1: 2.05 1.45 0.79; In 15: 0.15 1.78 -2.02; O 78: -1.79 2.03 -1.02; Zn 48: -2.53 0.00 -1.62; O 90: 1.07 1.23 2.63; O 163: -3.33 -0.59 -0.12; Zn 67: -0.67 2.05 2.85; O 114: -1.58 0.53 -3.16; O 102: 1.80 2.95 -1.06; Zn 51: -2.15 3.04 0.55; O 165: -2.47 1.88 2.14; Zn 68: -3.50 0.36 1.68; O 108: -0.50 3.65 1.43", "nuclei": [{"nucleus": "²H of atom 168", "is": "a hydroxyl's H", "neighbours_(and_how_many_O_each_metal_has)": "nearest O at 0.965 and 2.89 Å; its O has In at 2.13 Å (5 O), In at 2.14 Å (6 O)", "C_Q_MHz": {"r²SCAN": 0.308, "LAK": 0.309, "HSE06": 0.309}, "η": {"r²SCAN": 0.06, "LAK": 0.06, "HSE06": 0.06}}, {"nucleus": "¹⁷O of atom 142", "is": "a hydroxyl's O", "neighbours_(and_how_many_O_each_metal_has)": "In at 2.13 Å (5 O), In at 2.14 Å (6 O); H at 0.965 Å", "from_the_defect_Å": 0.96, "in_the_perfect_film": "Zn at 1.90 Å (3 O), In at 2.10 Å (5 O), In at 2.10 Å (6 O)", "moved_from_there_Å": 0.42, "in_the_perfect_film_in_r²SCAN": {"C_Q_MHz": 4.98, "η": 0.71}, "C_Q_MHz": {"r²SCAN": -6.87, "LAK": -7.03, "HSE06": -6.86}, "η": {"r²SCAN": 0.85, "LAK": 0.78, "HSE06": 0.87}}, {"nucleus": "¹¹⁵In of atom 15", "is": "the most changed metal within 4 Å", "neighbours": "O at 2.10, 2.14, 2.15, 2.20, 2.24 and 2.42 Å; nearest metal In at 3.15 Å", "from_the_defect_Å": 2.69, "in_the_perfect_film": "O at 2.10, 2.11, 2.13, 2.26, 2.28 and 2.31 Å; nearest metal Zn at 2.86 Å", "moved_from_there_Å": 0.14, "in_the_perfect_film_in_r²SCAN": {"C_Q_MHz": -230, "η": 0.76}, "C_Q_MHz": {"r²SCAN": 240, "LAK": 237, "HSE06": 251}, "η": {"r²SCAN": 0.35, "LAK": 0.34, "HSE06": 0.33}}], "other_atoms_within_4_Å": {"columns": "the atom (and its neighbours), its distance from the defect in Å, C_Q in MHz in the perfect film in r²SCAN, the same here in r²SCAN, LAK and HSE06, and η here in r²SCAN", "rows": ["In 1 (5 O) 2.63 336 322 316 339 0.62", "O 78 (In2Zn2) 2.89 2.29 2.54 2.34 2.68 0.30", "Zn 48 (4 O, was 3 O) 3.01 -42.7 -45.1 -44.7 -48.4 0.29", "O 90 (InZn2) 3.10 4.45 4.68 4.55 4.70 0.50", "O 163 (InZn3) 3.38 -3.52 -3.39 -3.14 -3.41 0.86", "Zn 67 (4 O) 3.57 26.7 26.8 27.3 27.8 0.66", "O 114 (In2GaZn, was In2Ga) 3.58 -4.36 -3.80 -3.58 -3.84 0.45", "O 102 (In2GaZn) 3.62 -4.33 -4.15 -4.01 -4.31 0.77", "Zn 51 (4 O) 3.77 -17.1 -15.0 -15.3 -15.5 0.48", "O 165 (Zn4) 3.78 1.84 1.82 1.71 1.84 0.11", "Zn 68 (4 O) 3.90 27.6 23.8 24.1 24.3 0.81", "O 108 (InZn3) 3.95 -1.73 -1.74 -1.64 -1.87 0.37"]}, "run_times": ["r²SCAN ground state, with core levels and field gradients, in VASP, 2 runs (168 to 169 atoms): 785 to 1,453 s each on 16 vCPUs (AMD EPYC, Intel Xeon).", "LAK ground state, with core levels and field gradients, in VASP (169 atoms): 722 s on 16 vCPUs (Intel Xeon).", "HSE06 ground state, with core levels and field gradients, in VASP (169 atoms): 3,003 s on 16 vCPUs (AMD EPYC)."]}